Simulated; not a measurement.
{"series": "Hf0.5Zr0.5O2 with 2 X on cation sites and 1 anion vacancy, in a cell of 32 formula units, as a (111) film at -2% strain", "what_changes": "the element X", "about": "These values are gathered from the members' own records, and the series may have further members that aren't given here. A pair of members is compared in the methods that have both. The methods disagree on it if two put it in opposite orders, each by more than any stated margin, and it's otherwise too close to tell if one is within that margin. Signs are counted likewise. A percentage is null where the mean size is within the margin. Agreement between methods doesn't show that they're right.", "quantities": [{"quantity": "the monoclinic (P2₁/c) phase's energy over that of the polar phase in the film's named orientation, in meV per formula unit"}, {"quantity": "the tetragonal (P4₂/nmc) phase's energy over that of the polar phase in the film's named orientation, in meV per formula unit"}, {"quantity": "the best-oriented polar phase's energy over that of the polar phase in the film's named orientation, in meV per formula unit"}, {"quantity": "the polar phase's gap, in eV", "methods_and_checks": ["DFT, from structures that the learned potential PET-MAD proposed. Each semilocal functional has its own relaxations, and any other method is a single point on those of r²SCAN+rVV10. A film is a bulk cell, strained from its own composition's stress-free polar phase. The gap counts a defect's level. The nearest checks against measurements follow. The HSE06 gap, against a film of Hf0.5Zr0.5O2: 6% too high on 1 value (mark 10%). This met our marks."], "agreement": {"margin": 0.03, "all methods": {"on_each_pair's_order": {"agree": 14, "too_close_to_tell": 6}}, "r²SCAN against r²SCAN+rVV10": {"on_each_pair's_order": {"agree": 14, "too_close_to_tell": 6}, "mean_difference": 0.0829, "mean_absolute_difference_as_percent_of_the_mean_size": 2.1}, "HSE06 against r²SCAN+rVV10": {"on_each_pair's_order": {"agree": 15, "disagree": 0, "too_close_to_tell": 6}, "mean_difference": 1.11, "mean_absolute_difference_as_percent_of_the_mean_size": 28.8}, "PBEsol against r²SCAN+rVV10": {"on_each_pair's_order": {"agree": 9, "disagree": 0, "too_close_to_tell": 6}, "mean_difference": -0.397, "mean_absolute_difference_as_percent_of_the_mean_size": 10.4}, "LDA against r²SCAN+rVV10": {"on_each_pair's_order": {"agree": 9, "disagree": 0, "too_close_to_tell": 6}, "mean_difference": -0.465, "mean_absolute_difference_as_percent_of_the_mean_size": 12.2}}}, {"quantity": "the barrier to uniform reversal by the tetragonal structure, in meV per formula unit"}, {"quantity": "the barrier to uniform reversal across the cation planes, in meV per formula unit"}, {"quantity": "the barrier on the lowest free path found, in meV per formula unit"}, {"quantity": "the polarisation that reverses by the tetragonal structure, in μC/cm²", "methods_and_checks": ["DFT, from structures that the learned potential PET-MAD proposed. Each semilocal functional has its own relaxations, and any other method is a single point on those of r²SCAN+rVV10. A film is a bulk cell, strained from its own composition's stress-free polar phase. The nearest checks against measurements follow, for r²SCAN+rVV10. The polarisation by the tetragonal route, against spontaneous ones inferred from Y-doped HfO2 films: 12% off on 3 values (mark 20%). This met our marks. That polarisation, against √3 times the remanent one of (111) HfO2 films with Ce, Y or Zr: 2.1 times as large on 5 values (mark 20%); the changes are 46% off; 2 of 2 go the right way. This missed our marks. A remanent value counts only the part of a film that is polar and switches."], "agreement": {"margin": 0.3, "all methods": {"on_each_pair's_order": {"agree": 13, "disagree": 0, "too_close_to_tell": 2}}, "r²SCAN against r²SCAN+rVV10": {"on_each_pair's_order": {"agree": 13, "disagree": 0, "too_close_to_tell": 2}, "mean_difference": -1.85, "mean_absolute_difference_as_percent_of_the_mean_size": 3.6}, "PBEsol against r²SCAN+rVV10": {"on_each_pair's_order": {"agree": 14, "disagree": 0}, "mean_difference": 0.1, "mean_absolute_difference_as_percent_of_the_mean_size": 0.8}, "LDA against r²SCAN+rVV10": {"on_each_pair's_order": {"agree": 14, "disagree": 0}, "mean_difference": 1.82, "mean_absolute_difference_as_percent_of_the_mean_size": 3.5}}}, {"quantity": "the polarisation that reverses across the cation planes, in μC/cm²", "methods_and_checks": ["DFT, from structures that the learned potential PET-MAD proposed. Each semilocal functional has its own relaxations, and any other method is a single point on those of r²SCAN+rVV10. A film is a bulk cell, strained from its own composition's stress-free polar phase. The nearest checks against measurements follow, for r²SCAN+rVV10. The polarisation by the tetragonal route, against spontaneous ones inferred from Y-doped HfO2 films: 12% off on 3 values (mark 20%). This met our marks. That polarisation, against √3 times the remanent one of (111) HfO2 films with Ce, Y or Zr: 2.1 times as large on 5 values (mark 20%); the changes are 46% off; 2 of 2 go the right way. This missed our marks. A remanent value counts only the part of a film that is polar and switches."]}]}